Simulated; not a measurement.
{"material": "amorphous Al₀.₅Ca₀.₅O₀.₉₁N₀.₂₃ on Si₃Ge", "family": "amorphous insulators on silicon, germanium and other cubic channels", "design": {"channel": "Si3Ge", "host": "Ca", "guest": "Al", "share": 0.5, "nitrogen": 0.2}, "what": "one cell of amorphous Al₀.₅Ca₀.₅O₀.₉₁N₀.₂₃", "formula": "Al29Ca29N13O53", "method": "Quenched from the melt with the learned potential PET-MAD, which also gave the vibrations, and relaxed with its cell in r²SCAN (our DFT code). The gap with vibrations is from one snapshot, so its difference from the gap at rest is noisy. A gap is at Γ. It passes over one filled level for every 20 anions, and up to as many empty ones that are spread over fewer than ten atoms. Our DFT code is version 0.2.0, and VASP is version 6.6.1, in our patched build r10. PET-MAD gives forces in two ways, as the gradient of its energy and by a quicker direct prediction, which needn't agree with it. This cell was quenched with the gradient, and the glasses in the method's own check against measurements with the direct forces. The optical permittivity is from r²SCAN in VASP.", "check_against_measurements": {"summary": "This method failed its check, against internal photoemission from one group on 12 channels and photoemission from seven groups on silicon. Between channels, a change in the insulator's conduction edge over the channel's valence edge was 0.68 eV off (root mean square), where 0.5 was allowed and predicting no change gives 0.70. A change of insulator was 0.69 eV off for electrons, against 0.64, and 0.87 for holes, against 0.92. Without silica, both were about twice as far off as predicting no change. Against internal photoemission, the conduction edges of insulators other than silica lay 0.5 eV too low on silicon, on average, and 0.5 eV too high on germanium. Barriers for holes were 0.7 eV too high on average, and Al₂O₃'s and HfO₂'s on silicon 0.9 to 2.3 eV too high. Nine of the alloy channels weren't compared, SiGe among them. The channel's gap, which the barrier for electrons subtracts, is unchecked, as are the density, the permittivity and the bonds.", "properties": {}}, "caveats": ["By our own rule, a cell is partly crystallised if its cations' strongest Bragg peak is over half a perfect crystal's. Glassy ones have 0.15 to 0.4 of it, and some lie between.", "The hybrid's gaps of these glasses can miss those of real films by about 2 eV either way. Silica's is 9.9 eV against a measured 8.9 (Afanas'ev and Stesmans, 2000)."], "quench_ps": 13.8, "partly_crystallised": false, "density_g_cm3": 2.932, "optical_permittivity_zz": 3.268, "gap_ev": {"r2scan": 2.774, "hse06": 3.536, "dielectric_dependent_pbe0": 4.703, "dielectric_dependent_pbe0_with_vibrations": 4.503}, "cations": {"Al": {"anions_around": 4.034, "median_bond_angstrom": 1.798}, "Ca": {"anions_around": 5.379, "median_bond_angstrom": 2.412}}, "largest_force_left_ev_angstrom": 0.041, "structure_from_learned_potential": {"lattice_angstrom": [[11.922, 0.0, 0.0], [0.0, 11.922, 0.0], [0.0, 0.0, 11.922]], "sites_fractional": [["O", 0.3857, 0.1402, 0.1644], ["Ca", 0.2829, 0.5482, 0.7752], ["N", 0.8439, 0.6832, 0.2024], ["Ca", 0.5824, 0.7285, 0.1695], ["Ca", 0.3048, 0.6072, 0.4171], ["Al", 0.9688, 0.3258, 0.891], ["Al", 0.5927, 0.5615, 0.4386], ["O", 0.1727, 0.8023, 0.2558], ["O", 0.2435, 0.5603, 0.9789], ["O", 0.6342, 0.008, 0.4002], ["Al", 0.2503, 0.3966, 0.2412], ["Al", 0.7237, 0.9377, 0.6505], ["Ca", 0.0511, 0.9666, 0.3064], ["Ca", 0.0474, 0.5539, 0.2266], ["O", 0.2741, 0.3218, 0.3656], ["O", 0.0423, 0.4475, 0.9311], ["Al", 0.4051, 0.4413, 0.5884], ["Ca", 0.554, 0.4641, 0.1508], ["Al", 0.7725, 0.5503, 0.2294], ["O", 0.5806, 0.4512, 0.8879], ["O", 0.8434, 0.7296, 0.9421], ["Al", 0.3202, 0.2592, 0.7547], ["Al", 0.453, 0.2681, 0.1482], ["Ca", 0.7141, 0.5941, 0.9376], ["Al", 0.5541, 0.3132, 0.4044], ["Al", 0.0635, 0.1242, 0.0217], ["Al", 0.7705, 0.9451, 0.4124], ["Ca", 0.2989, 0.1897, 0.506], ["O", 0.9104, 0.2769, 0.4619], ["O", 0.6318, 0.5713, 0.2926], ["Ca", 0.8282, 0.4238, 0.5682], ["O", 0.8123, 0.1947, 0.6883], ["Al", 0.1433, 0.1249, 0.8281], ["O", 0.2496, 0.797, 0.473], ["O", 0.5303, 0.3179, 0.2631], ["O", 0.1368, 0.2555, 0.5724], ["O", 0.6113, 0.0379, 0.6276], ["Al", 0.9455, 0.8689, 0.5672], ["O", 0.3861, 0.8358, 0.7556], ["N", 0.849, 0.2485, 0.2177], ["N", 0.0827, 0.6093, 0.4156], ["O", 0.5092, 0.1896, 0.4691], ["Al", 0.1252, 0.7537, 0.3954], ["Al", 0.0974, 0.3324, 0.6919], ["Ca", 0.5139, 0.0011, 0.1805], ["Ca", 0.7622, 0.3067, 0.0538], ["O", 0.0425, 0.9226, 0.667], ["Ca", 0.4248, 0.8118, 0.9449], ["O", 0.5891, 0.7227, 0.9913], ["O", 0.3882, 0.2868, 0.8822], ["O", 0.2173, 0.3706, 0.7736], ["O", 0.6802, 0.3892, 0.6816], ["O", 0.2391, 0.5466, 0.2397], ["O", 0.0518, 0.0202, 0.9165], ["Ca", 0.8344, 0.0646, 0.1477], ["Al", 0.6006, 0.4932, 0.7465], ["O", 0.1886, 0.1748, 0.9702], ["Ca", 0.4907, 0.7185, 0.6588], ["Al", 0.5268, 0.316, 0.9107], ["Ca", 0.2243, 0.3589, 0.9778], ["O", 0.0465, 0.6719, 0.0469], ["O", 0.7315, 0.4883, 0.1029], ["O", 0.784, 0.9237, 0.7838], ["O", 0.4219, 0.9571, 0.5109], ["Ca", 0.0887, 0.3828, 0.444], ["O", 0.3906, 0.3046, 0.6354], ["Al", 0.9921, 0.2621, 0.1728], ["O", 0.9243, 0.8727, 0.115], ["O", 0.7169, 0.5871, 0.5176], ["O", 0.7005, 0.3272, 0.4232], ["N", 0.1073, 0.3512, 0.2059], ["O", 0.8584, 0.4754, 0.3264], ["O", 0.3888, 0.6836, 0.1433], ["Ca", 0.1137, 0.8631, 0.047], ["O", 0.0497, 0.1058, 0.1659], ["N", 0.8336, 0.9793, 0.5457], ["O", 0.7567, 0.0939, 0.9806], ["Al", 0.3122, 0.9223, 0.4093], ["Al", 0.9102, 0.7287, 0.0711], ["Ca", 0.876, 0.0815, 0.8315], ["O", 0.9684, 0.2393, 0.0182], ["Al", 0.0971, 0.5848, 0.9367], ["O", 0.8231, 0.3431, 0.8729], ["O", 0.6746, 0.6216, 0.744], ["N", 0.5267, 0.999, 0.9453], ["O", 0.0102, 0.4373, 0.6335], ["Ca", 0.3463, 0.0736, 0.9882], ["Al", 0.8294, 0.3253, 0.3443], ["Al", 0.7435, 0.6889, 0.6283], ["O", 0.4063, 0.8691, 0.2944], ["Ca", 0.2336, 0.9166, 0.6533], ["Al", 0.8078, 0.8373, 0.2288], ["Al", 0.3142, 0.5578, 0.1114], ["Al", 0.6139, 0.1237, 0.9553], ["O", 0.4667, 0.5266, 0.6963], ["N", 0.2974, 0.8989, 0.0649], ["N", 0.8915, 0.7276, 0.6182], ["Ca", 0.9449, 0.7944, 0.7955], ["Al", 0.5339, 0.0515, 0.5009], ["O", 0.4895, 0.6627, 0.469], ["N", 0.5663, 0.2503, 0.0436], ["Al", 0.7333, 0.2852, 0.7703], ["N", 0.0318, 0.2256, 0.7867], ["N", 0.2145, 0.037, 0.3977], ["Ca", 0.2244, 0.1601, 0.2546], ["Ca", 0.5592, 0.8247, 0.4249], ["O", 0.6826, 0.8918, 0.1596], ["Al", 0.3108, 0.8129, 0.1881], ["Ca", 0.7335, 0.1689, 0.5275], ["O", 0.2803, 0.5217, 0.5802], ["O", 0.5034, 0.4405, 0.4708], ["Ca", 0.8819, 0.6688, 0.4172], ["Ca", 0.7006, 0.8801, 0.9569], ["O", 0.7413, 0.8049, 0.3694], ["O", 0.1107, 0.6512, 0.8053], ["Ca", 0.0692, 0.6103, 0.6164], ["Ca", 0.4684, 0.0137, 0.7559], ["Ca", 0.9862, 0.1415, 0.5856], ["O", 0.6528, 0.8099, 0.6088], ["N", 0.2763, 0.1052, 0.7522], ["O", 0.6146, 0.2175, 0.8311], ["O", 0.0082, 0.8362, 0.4348], ["O", 0.8586, 0.9678, 0.2993], ["N", 0.3617, 0.4026, 0.1248]]}, "structure_after_r2scan": {"lattice_angstrom": [[11.755, 0.135, 0.088], [0.135, 11.702, 0.002], [0.088, 0.002, 12.251]], "sites_fractional": [["O", 0.3914, 0.1405, 0.1751], ["Ca", 0.2861, 0.5552, 0.7766], ["N", 0.8436, 0.6814, 0.1996], ["Ca", 0.5839, 0.7399, 0.1634], ["Ca", 0.3043, 0.592, 0.4144], ["Al", 0.9695, 0.3265, 0.8964], ["Al", 0.5906, 0.5593, 0.4404], ["O", 0.1784, 0.8014, 0.2634], ["O", 0.2472, 0.5632, 0.9747], ["O", 0.6307, 0.0057, 0.3985], ["Al", 0.2436, 0.3985, 0.2389], ["Al", 0.7214, 0.9392, 0.648], ["Ca", 0.0549, 0.9664, 0.3066], ["Ca", 0.0381, 0.5537, 0.2275], ["O", 0.2733, 0.3353, 0.366], ["O", 0.0436, 0.448, 0.9359], ["Al", 0.4062, 0.4447, 0.5899], ["Ca", 0.5391, 0.483, 0.1655], ["Al", 0.7675, 0.5509, 0.2313], ["O", 0.5822, 0.4534, 0.8823], ["O", 0.8465, 0.7281, 0.9429], ["Al", 0.3227, 0.2624, 0.7499], ["Al", 0.4544, 0.2707, 0.1455], ["Ca", 0.7154, 0.5891, 0.9376], ["Al", 0.5469, 0.3113, 0.3975], ["Al", 0.0705, 0.1239, 0.0213], ["Al", 0.7745, 0.9494, 0.411], ["Ca", 0.2962, 0.1945, 0.5043], ["O", 0.9062, 0.2764, 0.4619], ["O", 0.6292, 0.5799, 0.2993], ["Ca", 0.8292, 0.4268, 0.5681], ["O", 0.8198, 0.192, 0.6934], ["Al", 0.1506, 0.1245, 0.8309], ["O", 0.2492, 0.7921, 0.474], ["O", 0.5317, 0.3197, 0.2584], ["O", 0.1321, 0.2566, 0.5735], ["O", 0.6061, 0.0433, 0.6249], ["Al", 0.9447, 0.8687, 0.5662], ["O", 0.3755, 0.8313, 0.7546], ["N", 0.8435, 0.246, 0.2178], ["N", 0.0825, 0.6029, 0.4159], ["O", 0.4984, 0.1857, 0.4583], ["Al", 0.1265, 0.75, 0.3969], ["Al", 0.0946, 0.3328, 0.693], ["Ca", 0.5337, 0.0202, 0.2261], ["Ca", 0.7555, 0.3072, 0.0578], ["O", 0.0382, 0.927, 0.664], ["Ca", 0.4277, 0.8098, 0.9387], ["O", 0.5922, 0.724, 0.9916], ["O", 0.3899, 0.2966, 0.8724], ["O", 0.2157, 0.3763, 0.7678], ["O", 0.6844, 0.3854, 0.6813], ["O", 0.2288, 0.5502, 0.2309], ["O", 0.0586, 0.0183, 0.9185], ["Ca", 0.8384, 0.0591, 0.1406], ["Al", 0.6045, 0.495, 0.7452], ["O", 0.1982, 0.1712, 0.9688], ["Ca", 0.4797, 0.7227, 0.6461], ["Al", 0.5284, 0.3175, 0.9088], ["Ca", 0.2301, 0.3593, 0.9706], ["O", 0.0486, 0.6706, 0.0485], ["O", 0.7191, 0.4915, 0.1088], ["O", 0.7824, 0.9209, 0.777], ["O", 0.4229, 0.948, 0.5099], ["Ca", 0.0816, 0.3819, 0.4414], ["O", 0.3932, 0.3046, 0.6316], ["Al", 0.9888, 0.2588, 0.1736], ["O", 0.9242, 0.8722, 0.1156], ["O", 0.7128, 0.5871, 0.5196], ["O", 0.6932, 0.3252, 0.4216], ["N", 0.1009, 0.347, 0.2151], ["O", 0.8542, 0.474, 0.3258], ["O", 0.3968, 0.6718, 0.15], ["Ca", 0.1145, 0.8608, 0.0434], ["O", 0.0548, 0.1017, 0.1615], ["N", 0.8308, 0.9824, 0.5434], ["O", 0.7596, 0.0862, 0.9769], ["Al", 0.3125, 0.9173, 0.4097], ["Al", 0.9091, 0.7276, 0.0702], ["Ca", 0.8835, 0.074, 0.8291], ["O", 0.9704, 0.2403, 0.0217], ["Al", 0.0976, 0.5864, 0.9368], ["O", 0.8219, 0.3472, 0.8787], ["O", 0.6829, 0.621, 0.7448], ["N", 0.528, 0.9933, 0.9306], ["O", 0.005, 0.4396, 0.6358], ["Ca", 0.3587, 0.0659, 0.0076], ["Al", 0.825, 0.3211, 0.3451], ["Al", 0.7429, 0.689, 0.6283], ["O", 0.4115, 0.8677, 0.2947], ["Ca", 0.2326, 0.92, 0.6481], ["Al", 0.8114, 0.8388, 0.2304], ["Al", 0.3082, 0.5583, 0.1078], ["Al", 0.6148, 0.1183, 0.9498], ["O", 0.4711, 0.5294, 0.692], ["N", 0.2989, 0.8895, 0.0666], ["N", 0.8927, 0.7257, 0.6145], ["Ca", 0.943, 0.7859, 0.7906], ["Al", 0.5305, 0.0487, 0.5013], ["O", 0.4835, 0.6615, 0.4696], ["N", 0.5617, 0.2443, 0.0377], ["Al", 0.7395, 0.286, 0.775], ["N", 0.0351, 0.2273, 0.7933], ["N", 0.2157, 0.0392, 0.3996], ["Ca", 0.2243, 0.1617, 0.2587], ["Ca", 0.5649, 0.8164, 0.4215], ["O", 0.685, 0.9008, 0.1645], ["Al", 0.316, 0.8096, 0.1909], ["Ca", 0.727, 0.1791, 0.5421], ["O", 0.28, 0.5303, 0.5856], ["O", 0.4963, 0.44, 0.4668], ["Ca", 0.8815, 0.6668, 0.4196], ["Ca", 0.7022, 0.8805, 0.9522], ["O", 0.7492, 0.8065, 0.3688], ["O", 0.1067, 0.6527, 0.8076], ["Ca", 0.0784, 0.6075, 0.6142], ["Ca", 0.4636, 0.0124, 0.7552], ["Ca", 0.9863, 0.1364, 0.5865], ["O", 0.6491, 0.8111, 0.6063], ["N", 0.2782, 0.1078, 0.745], ["O", 0.62, 0.217, 0.8322], ["O", 0.0083, 0.8378, 0.4356], ["O", 0.8609, 0.9721, 0.2976], ["N", 0.3569, 0.401, 0.1237]]}, "run_times": ["r²SCAN and HSE06 on the channel's crystal in our DFT code (8 atoms): 120 s on 16 vCPUs (Intel Xeon).", "melt and quench of the insulator on the channel with PET-MAD, 10 runs (239 atoms): 692 to 1,251 s each on 16 vCPUs (AMD EPYC, Intel Xeon).", "r²SCAN relaxation of the stack in our DFT code, 10 runs (239 atoms): 143 to 732 s each on 16 vCPUs (AMD EPYC, Intel Xeon).", "melt, quench and vibrations of the glass with PET-MAD, on its energy's gradient, 6 runs (124 atoms): 4,008 to 4,575 s each on 4 vCPUs (AMD EPYC).", "r²SCAN relaxation of the glass in our DFT code, 6 runs (124 atoms): 148 to 582 s each on 16 vCPUs (AMD EPYC, Intel Xeon).", "levels of the glass in our DFT code, once with HSE06 and twice with dielectric-dependent PBE0, 6 runs (124 atoms): 272 to 1,134 s each on 16 vCPUs (AMD EPYC, Intel Xeon)."]}